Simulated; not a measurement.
{"formula": "Rb6RhF12", "space_group": "P-1", "property": "refractive index and optical absorption", "method": {"name": "r²SCAN by independent particles, moved to HSE06's gap, without excitons, local fields, phonons or spin–orbit coupling", "program": "dft", "known_error": "We have no test on magnets, and in our tests on 54 other crystals with direct gaps over 1.2 eV, it missed the refractive index measured below the gap by 3% on average."}, "notes": ["The onsets share the error of HSE06's gap. In our one test on a magnet of a 4d or 5d metal HSE06's gap was about 2 eV wider than the measured one, and in 44 magnetic insulators of 3d metals it missed by 0.7 eV on average.", "The remaining notes are on the crystal's structure and ground state.", "r²SCAN can choose the wrong magnetic order, or give one to a crystal that really has none."], "caution": "Some of these results are doubtful; see the notes after them.", "structure": {"cell": {"a": 5.723, "b": 7.937, "c": 8.522, "alpha": 80.43, "beta": 87.97, "gamma": 70.8}, "sites": [["Rb", "2i", 0.1824, 0.7813, 0.6152], ["Rb", "2i", 0.2437, 0.4831, 0.1466], ["Rb", "2i", 0.426, 0.1808, 0.7517], ["Rh", "1a", 0, 0, 0], ["F", "2i", 0.0529, 0.8669, 0.2193], ["F", "2i", 0.154, 0.1587, 0.0602], ["F", "2i", 0.2548, 0.5027, 0.8361], ["F", "2i", 0.3126, 0.8499, 0.9389], ["F", "2i", 0.3474, 0.0855, 0.4464], ["F", "2i", 0.3605, 0.4657, 0.4697]], "relaxed_in": "r²SCAN", "starting_structure": "a calculated one from the Alexandria database"}, "values": {"refractive_index_at_long_wavelengths": 1.54, "electronic_permittivity": 2.36, "refractive_index_at_589_nm": 1.59, "refractive_index_at_589_nm_by_polarisation": {"at 41° from c": 1.51, "at 38° from b": 1.61, "at 36° from a": 1.65}, "birefringence_at_long_wavelengths": 0.104, "birefringence_at_589_nm": 0.141, "abbe_number": null, "onset_of_direct_absorption_at_1_per_μm_eV": 2.4, "onset_above_band_gap_eV": 0.0, "onset_of_direct_absorption_at_10_per_μm_eV": 2.8, "direct_absorption_at_589_nm_per_μm": 0, "efficiency_of_an_ideal_solar_cell_0.5_μm_thick_by_direct_absorption_percent": 7.8}, "ground_state": {"method": "r²SCAN", "program": "dft", "energy_above_hull_meV_per_atom": 26, "magnetic_order": "ferrimagnetic", "kind_of_order_is_decided_in_this_method": false}, "notes_on_the_results": {"notes": ["Every transition is moved up by 1.74 eV, which makes the least direct gap 2.40 eV, as in HSE06. That is also its band gap.", "The transition across r²SCAN's least direct gap is forbidden or nearly so: its Kane energy 2|p|²/m is under 0.01 eV. The first transition at that point whose mean Kane energy is 1 eV or more lies 2.82 eV higher.", "Some polarisation reaches 1 per μm at 2.40 eV, and at 2.81 eV all of them do, a spread of 0.41 eV. The first polarisation lies at 33° from c and the last at 11° from a, 64° apart. In between, the strongest absorption falls back to 0.00 per μm, at 2.57 eV.", "Up to 9 eV, the mean ε₂, smoothed by 0.1 eV, has 6 peaks, of which the lowest in energy and the most prominent are 0.77 at 2.8 eV, 4.2 at 5.4 eV, 1.4 at 7.9 eV and 3.7 at 8.9 eV.", "The mean index rises by 0.0558 from 656 to 486 nm, for an Abbe number of 10.5, which doesn't count, since the crystal absorbs at or near those wavelengths.", "The mean indices, the absorption, its onsets and the efficiency are from n and k averaged over the three principal polarisations, whose permittivities are the eigenvalues of the complex tensor. The electronic permittivity is the mean of those eigenvalues in the static limit, and so needn't be the mean index squared.", "Sunlight (AM1.5G) offers 7.5 mA/cm² above the band gap of 2.40 eV, of which a film 500 nm thick on a mirror, with no reflection at its front, absorbs 4.1. With only the radiative loss of a perfect absorber with that gap, a film's efficiency would be 7.8%. That is as uncertain as the absorption near the edge.", "The shift exceeds the gap that it corrects, so the strength of the absorption near the edge is uncertain. Where that absorption is strong, the index is uncertain too, even at long wavelengths. In a magnet one shift for all transitions is crude, and those within an ion's own shell, which colour many such crystals, are missing.", "The remaining notes are on the crystal's structure and ground state.", "The crystal's relaxation moved far from the starting structure.", "The crystal's relaxation began in space group R-3 with 19 atoms in the primitive cell, and didn't keep that symmetry.", "The magnetic order is undecided, since the lowest states are too close to rank with confidence.", "Without a U, the gap in r²SCAN of a compound with moments on an open d shell can be several times too narrow.", "The ground state leaves out spin–orbit coupling, which is strong on Rh, and can change or remove the moments, and with them the order and any gap."]}, "run_times": {"this_property": ["HSE06 single point with band energies (38 atoms, 12 k-points, bands at 8 k-points, spin-polarised): 6.1 min on 32 vCPUs (Intel Xeon).", "PBEsol+U single point (38 atoms, 8 k-points, spin-polarised): 88 s on 4 vCPUs (Intel Xeon).", "PBEsol+U single point, 3 runs (38 atoms, 8 k-points, spin-polarised): 11 to 30 s each on 16 vCPUs (Intel Xeon), summing to 67 s.", "PBEsol+U search for the lowest filling of the orbitals (38 atoms, 8 k-points, spin-polarised, light settings): 9.3 min on 4 vCPUs (Intel Xeon).", "PBEsol+U single point (38 atoms, 8 k-points, spin-polarised): 46 s on 16 vCPUs (Intel Xeon).", "HSE06 single point with band energies (38 atoms, 12 k-points, bands at 8 k-points, spin-polarised): 15 min on 32 vCPUs (Intel Xeon).", "r²SCAN single point with independent-particle optics, 2 runs (38 atoms, 60 k-points, spin-polarised): 2.8 min (1 k-point for the optics, 62 empty bands) and 94 min (150 empty bands, k·p interpolation between the k-points) on 16 vCPUs (Intel Xeon).", "Together these used 38 vCPU-hours."]}}